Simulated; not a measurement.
{"formula": "ZrTiRh2", "space_group": "P4/mmm", "property": "orbital make-up of the electronic states", "method": {"name": "r²SCAN, with Löwdin's projections of the states", "program": "our DFT code", "known_error": "In our tests on 61 crystals, our DFT code and VASP agreed within 0.05 eV on a centre and 1 point on a share nine times in ten, but another choice of orbitals often changes a share by 10 to 60% of itself, and typically moves a centre by 0.1 eV, or by 0.3 for an early metal's d and 0.7 for a metal's p."}, "notes": ["Our DFT code projects the states on free atoms' orbitals, made orthogonal by Löwdin's method, and our own script averages over energy, so counts and shares are approximate.", "A shell's centre is the mean energy of the middle 80% of its filled states, over all its element's atoms, and its marks are the means around their 10% and 90% points. Its count includes its share of the bonds, so a formally empty shell has one too.", "Energies are from the Fermi level, and states are counted down to −12 eV, or −17 for Zr 4d and Ti 3d. A shell may have gaps between its marks, so its centre is a mean and needn't be a level. Weight in a distant band can pull a mark far out, and the centre too.", "Densities of states are of both spins, and are converged to about 5%, except beside narrow peaks and in dips. Those at the Fermi level are averaged over about 0.1 eV, so beside a steep edge they take in its tail.", "The rest of the states lies in shells that aren't named, such as most elements' outer s, or in no orbital, as between the atoms. Most metals' empty p shells aren't projected on, so their neighbours' counts and shares take in part of that weight."], "values": {"filled_shells": {"Zr 4d": {"electrons_per_atom": 3.0, "centre_eV": -2.21, "lower_mark_eV": -4.5, "upper_mark_eV": -0.2}, "Ti 3d": {"electrons_per_atom": 2.7, "centre_eV": -2.84, "lower_mark_eV": -4.7, "upper_mark_eV": -0.4}, "Rh 4d": {"electrons_per_atom": 8.3, "centre_eV": -3.18, "lower_mark_eV": -4.6, "upper_mark_eV": -1.6}}, "states_at_the_fermi_level_per_eV_per_atom": 0.89, "mean_states_per_eV_per_atom_in_ranges_from_the_fermi_level": {"−1.5 to 0 eV": 0.61, "−0.3 to 0 eV": 0.96, "0 to 0.3 eV": 0.7, "0 to 1.5 eV": 1.11}, "shares_at_the_fermi_level_percent": {"Zr 4d": 40, "Rh 4d": 25, "Ti 3d": 23, "the rest": 12}, "states_at_the_fermi_level_per_eV_per_atom_of_its_element": {"Zr 4d": 1.42, "Ti 3d": 0.84, "Rh 4d": 0.44}}, "structure": {"cell": {"a": 3.017, "c": 7.065}, "sites": [["Zr", "1a", 0, 0, 0], ["Ti", "1b", 0, 0, 0.5], ["Rh", "2h", 0.5, 0.5, 0.2844]], "relaxed_in": "r²SCAN", "starting_structure": "a calculated one from the Alexandria database"}, "ground_state": {"method": "r²SCAN", "program": "our DFT code", "energy_above_hull_meV_per_atom": 55, "magnetic_order": "none"}, "notes_on_the_results": {"notes": ["Within 1.5 eV of the Fermi level the density of states, per eV and atom and averaged over about 0.1 eV, is highest (1.68) at +1.45 eV. Within 1.5 eV of the Fermi level it is lowest (0.41) at −1.25 eV.", "The remaining notes are on the crystal's structure and ground state.", "The crystal lies 55 meV per atom above another structure of this formula, one built by analogy with a form of HfZrRh₂, in space group Cmcm."]}, "run_times": {"this_property": ["Our DFT code, r²SCAN single point with density of states (4 atoms, 720 k-points, 4,840-point k-mesh for the density of states): 20 s on 4 vCPUs (Intel Xeon)."]}}